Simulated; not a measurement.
{"step": "SiHCl3* → SiHCl2* + Cl*", "covered_by": "acac*, 4 in the cell, or 2.6 a nm²", "abbreviations": {"acac": "acetylacetonate, C5H7O2"}, "face": "CoSi(100)", "about": "Part of a network of reactions for the thermal atomic layer deposition of CoSi on itself. The slab was cut from the crystal at rev-vdW-DF2's lattice (a = 4.419 Å), and is 7.5 Å thick, with its lowest 50% of atoms held and Co and Si outermost. In rev-vdW-DF2 it had the lowest surface energy, by only 1 to 3%, of 29 endings of 6 low-index faces that aren't polar, each in its smallest cell, at chemical potentials midway between those of the film's equilibria with its two neighbouring solids. In rev-vdW-DF2's tests of this slab with Cl, CO and an adatom, a finer k-mesh than the energies' moved an energy of adsorption by up to 0.008 eV (0.5%), a wider cell (where the site was the same) by 0.005 eV (0.3%), and more held layers by 0.01 eV (0.7%), where the percentages are of those energies' mean size. The clean slab has no moment in rev-vdW-DF2, but r²SCAN+rVV10 has a magnetic state that is 20 meV an atom lower, which isn't used.", "method": "Plane-wave PAW DFT in our DFT code. rev-vdW-DF2 made the structures and vibrations, from starts that learned potentials proposed, and r²SCAN+rVV10, optB88-vdW and RPBE are single points on those structures. optB88-vdW is close kin to rev-vdW-DF2, so their agreement shows little. RPBE has no dispersion, so it binds large fragments too weakly, to the slab and to each other. A star marks what is adsorbed. Energies are electronic, with no zero-point energy unless they say so. PET-MAD ran with D3 dispersion. The slab is Co64Si64, with its lowest 64 atoms held, in a cell of 1.56 nm² by 25 Å, with a dipole correction. Its k-mesh is 2×2 shifted for structures and 2×2 shifted for energies, which are extrapolated from a Gaussian smearing of 0.2 eV. Each energy had a search for lower electronic states. rev-vdW-DF2's also tested for a magnet, and the other methods have spin only where it found one. In a bond or a structure the slab's atoms are marked (s) and the layer's (l), and z is from the slab's highest atom under the layer alone. Atoms count as bonded within 1.22 times the sum of their covalent radii plus 0.1 Å, and hollows of different stacking aren't told apart. Wavenumbers are with the slab held still, so by the reduced mass the stretch of a bond to one of its atoms is too low, by up to about half where that atom is much the lighter. The layer is held still too, so the stretch of a heavy atom's bond to one of its light atoms can be several times too low. The layer's copies are spectators, and whatever the equation names is added to them. Every structure has that same count, which stay whole on the slab but are arranged anew, and its energy is taken against the layer alone, as its own search arranged it, which needn't be the lowest way. What is added can squeeze the spectators into the rest of a small cell, which can cost more than on a wide face at this coverage. Only a metal atom that is added, bare or in a complex, may bond to spectators, and not if one of its ligands is their like. Any other bond to one counts as another species, and so as another step. Whether such a layer would form, or last at a process's temperature, isn't tested here. Each reactant and product is at its lowest found, in a cell of its own with the whole layer. But SiHCl3* was sought by landing the free molecule, so a lower form may lie behind a barrier. A path may pass through such a form, and the values still count from the given one.", "the_layer_alone_in_rev-vdW-DF2": {"copies_by_their_bonds": {"C to 1 Co (×3); O to 1 Si (×2)": 1, "C to 1 Co (×2); O to 1 Si (×2)": 1, "C to 1 Co; C to 1 Co and 1 Si; O to 1 Si (×2)": 1, "O to 1 Co; O to 1 Si": 1}}, "search": "The learned potential PET-MAD began 18 scans and 40 guesses with the bonds half made, tried tops in 96 further arrangements of the spectators, and refined the lowest. DFT tried 2 of its lowest paths, and a lower one may exist. Moves between sites, of the spectators too, are taken to be faster than the step.", "known_errors": ["Against 15 barriers of small molecules on Ru, Rh, Ir and NiAl, derived from measurements (three are those of functionals that match molecular beams, one of them RPBE), the mean absolute error was 0.41 eV (46% of the mean size) in rev-vdW-DF2, 0.50 (55%) in r²SCAN+rVV10, 0.35 (39%) in optB88-vdW and 0.16 (18%) in RPBE. On average rev-vdW-DF2 put the 7 from the gas 0.56 eV (77%) too low, the 5 splittings on the surface 0.29 eV (31%) too low and the 3 recombinations 0.28 eV (22%) too high. In rev-vdW-DF2, 29 differences between them of over 0.2 eV (0.87 on average) were 58% off, and 86% had the right sign. So rev-vdW-DF2 missed our pass mark (0.2 eV and 25%, with differences under 50% off and 85% right in sign). RPBE met it. Trends between faces are barely tested. No measured case had a halogen, a precursor or a large ligand, or was on Mo or a silicide.", "That check is of clean faces. Among spectators only two values were checked, water's binding among O on Ru and CO's barrier to burning among O on Rh (with 0.44 of a layer, against the measured 0.5), and the mean absolute error was 0.18 eV (20% of the mean size) in rev-vdW-DF2, 0.33 (37%) in r²SCAN+rVV10, 0.18 (21%) in optB88-vdW and 0.27 (30%) in RPBE. These are too few for a pass.", "A lower arrangement may exist. A fragment that is no step's reactant has seldom had such a start.", "Of 161 random states and tops on covered faces, a search twice as long from another seed found one lower by over 0.1 eV for 29 (18%), by 1.12 eV at most, and only a higher one for 25. It found one for 1 of the 2 that had none.", "In 14 random cases with no spin in the narrower cells, VASP's r²SCAN+rVV10 gave the saddles' heights over their two ends within 0.008 eV of this program's on average (1.0% of their mean size), and 0.04 eV at worst."], "outcome": "The top is a saddle that was converged on DFT's forces, with a negative curvature along its mode. DFT relaxations from its two sides gave the structures before and after it. Those could stop at 0.05 eV/Å, so either may be a shelf and no true minimum. It's the highest point of a path of several stages, not all of which DFT followed.", "top_above_the_reactants_eV": {"covered": {"rev-vdW-DF2": 1.12, "r²SCAN+rVV10": 1.26, "optB88-vdW": 1.08, "RPBE": 1.92, "range": "0.84 eV, 62% of their mean size (0.18 eV without RPBE)"}}, "top_above_the_free_molecule_eV": {"covered": {"rev-vdW-DF2": 0.59, "r²SCAN+rVV10": 0.71, "optB88-vdW": 0.38, "RPBE": 2.12, "range": "1.74 eV, 183% of their mean size (0.33 eV without RPBE)", "signs": "agree"}, "clean": {"r²SCAN+rVV10": -1.27, "optB88-vdW": -0.98, "RPBE": 0.11}}, "top_above_the_products_eV": {"covered": {"rev-vdW-DF2": 1.82, "r²SCAN+rVV10": 2.04, "optB88-vdW": 1.9, "RPBE": 2.05, "range": "0.23 eV, 12% of their mean size (0.22 eV without RPBE)"}, "clean": {"r²SCAN+rVV10": 0.88, "optB88-vdW": 0.73}}, "reaction_energy_eV": {"covered": {"rev-vdW-DF2": -0.7, "r²SCAN+rVV10": -0.78, "optB88-vdW": -0.82, "RPBE": -0.12, "range": "0.70 eV, 116% of their mean size (0.12 eV without RPBE)", "signs": "agree"}, "clean": {"r²SCAN+rVV10": -0.89, "optB88-vdW": -0.51, "RPBE": -0.68}}, "rates": {"about": "By transition-state theory, at kT/h over the highest in free energy of the top and the two sides, with no tunnelling, diffusion or count of equivalent paths. Where two fragments meet, a constant is per site, and is to be multiplied by both coverages. The adsorbate's atoms vibrate harmonically on a rigid slab, with imaginary modes and those under 50 cm⁻¹ raised to that, which understates the entropy of what is loosely bound. They leave out the layer's own vibrations and the entropy of its arrangements.", "°C": [200, 300, 400], "forward": {"rev-vdW-DF2_zero_point_change_to_the_top_eV": -0.02, "rev-vdW-DF2_prefactor_over_the_top_at_300_°C_per_s": "1.6e+11", "log10_rate_constant_per_s": {"rev-vdW-DF2": [-0.5, 1.5, 3.0], "r²SCAN+rVV10": [-2.0, 0.3, 1.9], "optB88-vdW": [-0.1, 1.9, 3.3], "RPBE": [-9.1, -5.5, -3.0], "range": [9.0, 7.4, 6.3], "range_without_RPBE": [1.9, 1.6, 1.4]}}, "backward": {"rev-vdW-DF2_zero_point_change_to_the_top_eV": 0.0, "rev-vdW-DF2_prefactor_over_the_top_at_300_°C_per_s": "1.6e+12", "log10_rate_constant_per_s": {"rev-vdW-DF2": [-7.2, -3.8, -1.4], "r²SCAN+rVV10": [-9.6, -5.8, -3.1], "optB88-vdW": [-8.0, -4.5, -2.0], "RPBE": [-9.6, -5.8, -3.1], "range": [2.4, 2.0, 1.7], "range_without_RPBE": [2.4, 2.0, 1.7]}}, "from_the_gas": {"about": "Of an ideal gas that is trapped at every collision, and then either leaves or takes this step, on 15 sites a nm². It assumes a free way to where the path begins, which may be a ready hole in the layer, so the real chance may be orders of magnitude lower.", "collisions_per_site_and_s_at_10_Pa": [6900.0, 6300.0, 5800.0], "log10_chance_per_collision_if_the_way_in_is_free": {"rev-vdW-DF2": [-11.5, -10.3, -9.3], "r²SCAN+rVV10": [-12.8, -11.3, -10.2], "optB88-vdW": [-9.3, -8.4, -7.8], "RPBE": [-27.9, -23.8, -20.8], "range": [18.6, 15.4, 13.0], "range_without_RPBE": [3.5, 2.9, 2.4]}}}, "in_rev-vdW-DF2": {"apart": {"SiHCl3*": "it lies clear of the slab", "Cl*": "Cl to 1 Co and 1 Si", "SiHCl2*": "Si to 1 Co"}, "along_the_path": {"before": {"eV_against_the_top_on_the_structures_mesh": -0.13, "parting_Si2–Cl4_Å": 2.18, "bonded": "Si to 1 Co and 1 Si; Cl to 1 Co"}, "top": {"eV_against_the_top_on_the_structures_mesh": 0.0, "parting_Si2–Cl4_Å": 2.35, "bonded": "Si to 1 Co and 1 Si; Cl to 1 Si"}, "after": {"eV_against_the_top_on_the_structures_mesh": -0.94, "parting_Si2–Cl4_Å": 3.25, "bonded": "Si to 1 Co; Cl to 1 Co and 1 Si"}}, "at_the_top": {"bonds_to_the_slab_Å": {"Si2–Co(s)": [2.35], "Si2–Si(s)": [2.8], "Cl4–Si(s)": [2.51]}, "own_bonds_Å": {"Cl1–Si2": 2.14, "Si2–H3": 1.48, "Si2–Cl4": 2.35, "Si2–Cl5": 2.19}, "bader_charge_e": -0.66, "bader_charges_e": {"Cl1": -0.74, "Si2": 2.02, "H3": -0.62, "Cl4": -0.67, "Cl5": -0.65}, "work_function_eV": {"the_layer_alone": 3.63, "with_it": 4.05}, "wavenumbers_cm-1": "82i 66 90 92 95 133 190 213 225 266 376 440 734 852 2178", "to_the_nearest_spectators_Å": ["Cl4–H(l) 2.32", "Cl4–H(l) 2.78", "Cl1–C(l) 3.25"], "structure_Å": "Cl1 0.00 0.00 4.20; Si2 0.00 0.83 2.23; H3 -0.30 2.26 2.47; Cl4 -2.30 0.35 2.12; Cl5 2.18 1.04 2.21; Si(s) -1.49 1.17 -0.11; Co(s) 0.65 0.22 0.05; H(l) -4.60 0.55 2.41; H(l) -3.39 2.59 3.34; C(l) 1.03 -2.70 2.71"}}, "notes": ["SiHCl3* is bound differently on the clean face (Si to 1 Co; Cl to 1 Co (×2)), so the two faces' values are of unlike states.", "Some of the clean face's values are from a cell of another width.", "In RPBE the reactant lies above the free molecule at this structure, so barriers and rates from that state mean little there."], "doubts": ["Some of these results are doubtful; see the notes after them."], "notes_on_the_results": {"doubts": ["SiHCl3* on the clean face has a pose 0.54 eV lower in rev-vdW-DF2 that counts as broken, though its Si–H distance is only 1.91 Å, so its energy depends on where a bond is taken to end.", "In rev-vdW-DF2 4 of 5 starts of SiHCl3* on the clean face didn't stay as they were. The lowest of those became SiCl3* + H*, 0.54 eV below the given state, which may be short-lived.", "On PET-MAD 16 of 112 starts of SiHCl3* on the clean face broke up, so it may split as it lands. Its state is only the lowest that stayed whole."]}, "run_times": ["a search for a fragment's layers with the learned potential PET-MAD (268 atoms): 9,609 s on 16 vCPUs (AMD EPYC).", "anneals by molecular dynamics, and relaxations with a learned potential, and not DFT (184 atoms): 136 s on one shared H100.", "relaxations with a learned potential, and not DFT (184 atoms): 2 s on one shared H100.", "rev-vdW-DF2 relaxation of a slab in our DFT code, 4 runs (184 atoms): 421 to 984 s each on 16 vCPUs (AMD EPYC).", "rev-vdW-DF2 single point on a slab in our DFT code, with a search for lower electronic states, 4 runs (184 to 189 atoms): 63 to 5,511 s each on 16 vCPUs (AMD EPYC, Intel Xeon).", "a search for a fragment's poses with the learned potential PET-MAD (133 atoms): 1,006 s on 16 vCPUs (AMD EPYC).", "a search for a step's saddles with the learned potential PET-MAD, 2 runs (133 to 189 atoms): 2,263 to 5,433 s each on 16 vCPUs (AMD EPYC).", "a search for a fragment's poses among spectators with the learned potential PET-MAD (189 atoms): 1,671 s on 16 vCPUs (Intel Xeon).", "rev-vdW-DF2 search for a saddle and its ends in our DFT code, with the learned potential PET-MAD choosing the steps (189 atoms): 7,309 s on 16 vCPUs (Intel Xeon).", "r²SCAN+rVV10 single point on a slab in our DFT code, with a search for lower electronic states, 2 runs (184 to 189 atoms): 225 to 1,078 s each on 16 vCPUs (AMD EPYC, Intel Xeon).", "optB88-vdW single point on a slab in our DFT code, with a search for lower electronic states, 2 runs (184 to 189 atoms): 55 to 78 s each on 16 vCPUs (AMD EPYC).", "RPBE single point on a slab in our DFT code, with a search for lower electronic states, 2 runs (184 to 189 atoms): 42 to 103 s each on 16 vCPUs (AMD EPYC, Intel Xeon).", "rev-vdW-DF2 force constants of an adsorbate by finite differences in our DFT code (189 atoms): 856 s on 16 vCPUs (AMD EPYC)."]}